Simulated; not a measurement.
{"formula": "PbCoPaO5", "space_group": "C2/c", "property": "band gap", "method": {"name": "HSE06, without phonons or spin–orbit coupling, but for the values that name the coupling", "program": "dft", "known_error": "In our tests on 44 magnetic insulators of 3d metals, HSE06 missed the measured gap, mostly an edge of absorption, by 0.7 eV on average, and was usually too wide."}, "notes": ["Excitations within a partly filled d shell can absorb light far below this gap.", "That is with the moments along c, and is only an estimate, since a magnet's band edges may be other states in the two methods.", "Coordinates of k are in the reciprocal axes of the conventional cell.", "The remaining notes are on the crystal's structure and ground state.", "Few compounds of Pa have been made, so a missing competing phase is likelier than usual.", "r²SCAN+U can choose the wrong magnetic order, or give one to a crystal that really has none."], "values": {"band_gap_eV": 2.75, "gap_type": "indirect", "valence_top_at": "Γ", "conduction_bottom_at": "zone-boundary point k = (0, 0, 0.5)", "least_direct_gap_eV": 2.83, "least_direct_gap_at": "Γ", "band_gap_with_spin_orbit_eV": 2.71, "sizes_of_the_largest_moments_within_atomic_spheres_μB": {"Co": 2.93, "O": 0.17}}, "structure": {"cell": {"a": 7.048, "b": 9.811, "c": 7.949, "beta": 112.66}, "sites": [["Pb", "4e", 0, 0.3364, 0.25], ["Co", "4e", 0, 0.6809, 0.25], ["Pa", "4a", 0, 0, 0], ["O", "4e", 0, 0.0847, 0.25], ["O", "8f", 0.1032, 0.2018, 0.6201], ["O", "8f", 0.1788, 0.4428, 0.9124]], "relaxed_in": "r²SCAN+U (U = 2.3 eV on Co)", "starting_structure": "a calculated one from the Alexandria database"}, "ground_state": {"method": "r²SCAN+U", "program": "dft", "energy_above_hull_meV_per_atom": 145, "band_gap_eV": 1.58, "band_gap_with_spin_orbit_eV": 1.54, "magnetic_order": "antiferromagnetic"}, "notes_on_the_results": {"notes": ["The gap with spin–orbit coupling is HSE06's, less the 0.04 eV that the coupling takes from the gap in r²SCAN+U on this structure."]}, "run_times": {"this_property": ["HSE06 single point with band energies (16 atoms, 30 k-points, bands at 4 k-points, spin-polarised): 6.3 min on 16 vCPUs (Intel Xeon)."]}}